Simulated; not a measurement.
{"formula": "Sr2YMnS5", "space_group": "Cmc2_1", "property": "Bader charges", "method": {"name": "r²SCAN, with Bader's analysis of the density", "program": "our DFT code", "known_error": "In our tests on over 100 crystals, our DFT code's and VASP's mean charges of an element differed by 0.01 e in the median, and by about 0.3 e at most, in perchlorates, where our DFT code's match a calculation with all the electrons."}, "notes": ["Sites are numbered by element in the order of the structure's list, and are given only where an element's atoms differ by 0.05 e or more.", "A Bader charge is not an oxidation state: in a salt it's usually smaller, and in an alloy it also counts how the atoms share the space.", "Our own script averages the atoms' charges, and gives any maximum of the density on a bond between two like atoms of a non-metal or metalloid to those atoms.", "The remaining notes are on the crystal's structure and ground state.", "r²SCAN can choose the wrong magnetic order, or give one to a crystal that really has none."], "caution": "The crystal's structure or ground state is in some doubt; see the notes after the results.", "structure": {"cell": {"a": 4.057, "b": 17.403, "c": 12.193}, "sites": [["Sr", "4a", 0, 0.1199, 0], ["Sr", "4a", 0, 0.1245, 0.3509], ["Y", "4a", 0, 0.1998, 0.6593], ["Mn", "4a", 0, 0.4468, 0.2518], ["S", "4a", 0, 0.0324, 0.6676], ["S", "4a", 0, 0.3038, 0.0125], ["S", "4a", 0, 0.3185, 0.3159], ["S", "4a", 0, 0.3497, 0.6748], ["S", "4a", 0, 0.4993, 0.9159]], "relaxed_in": "r²SCAN", "starting_structure": "a calculated one from the Alexandria database"}, "values": {"mean_charges_e": {"Sr": 1.56, "Y": 2.01, "Mn": 1.21, "S": -1.27}, "charges_of_unlike_sites_e": {"S1": -1.14, "S2": -1.39, "S3": -1.31, "S4": -1.42, "S5": -1.07}, "mean_basin_volumes_Å3": {"Sr": 18.7, "Y": 14.5, "Mn": 11.8, "S": 30.3}}, "ground_state": {"method": "r²SCAN", "program": "our DFT code", "energy_above_hull_meV_per_atom": 60, "magnetic_order": "antiferromagnetic"}, "notes_on_the_results": {"notes": ["The remaining notes are on the crystal's structure and ground state.", "Against the structure on which the magnetic orders were first compared, the lowest one's relaxation strains the crystal by up to 1.3% and shifts atoms by up to 0.14 Å.", "Calculated moments can open a gap as narrow as this crystal's in one that is really a metal, as r²SCAN's do in TaSe₂, though a real gap may also be wider."]}, "run_times": {"this_property": ["Our DFT code, r²SCAN single point with Bader charges (36 atoms, 96 k-points, spin-polarised): 2.4 min on 16 vCPUs (AMD EPYC)."]}}